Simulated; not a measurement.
{"material": "amorphous Si₄₄H₃₃N₂₃ at 2.417 g/cm³", "nominal_atomic_percent": {"H": 33.0, "N": 23.0, "Si": 44.0}, "how_its_cells_were_made": "Learned potentials (NEPs) cooled 6 melts of about 130 atoms (starting temperature 2900 to 3300 K) at 7.3 to 110 K/ps, at the stated density. Of several coolings of each, the amorphous one of lowest energy was annealed by the learned potential PET-MAD. The amorphous ones were 5 from NEP89 and 1 from the NEP fitted to PBEsol. VASP, in r²SCAN+rVV10 without spin, then relaxed each glass's atoms at 0 K. Springs hindered gas molecules from forming while it was hot. The density is an input. So fast a quench leaves far more dangling bonds than a real film has, and the composition may really crystallise or unmix.", "cell": "Number 2 of 6. One cell's values scatter about the glass's.", "atoms_in_the_cell": {"H": 42, "N": 30, "Si": 57}, "structure": {"method": "A learned potential's quench, last relaxed in r²SCAN+rVV10 by our DFT code.", "cubic_cell_side_angstrom": 11.234, "positions_angstrom": {"H": [[4.59, 1.32, 7.61], [0.81, 10.98, 10.4], [3.27, 2.97, 8.24], [5.7, 2.8, 0.51], [5.78, 6.28, 2.62], [7.84, 2.26, 10.72], [3.66, 4.77, 6.92], [4.08, 8.1, 7.41], [6.69, 6.58, 4.7], [2.68, 0.64, 9.24], [8.27, 9.59, 3.08], [2.34, 3.84, 2.33], [3.46, 3.22, 10.47], [4.73, 7.51, 5.84], [8.08, 7.79, 1.31], [3.7, 5.52, 2.18], [4.95, 9.64, 6.46], [7.7, 2.37, 1.7], [0.93, 0.1, 2.32], [10.17, 5.48, 7.09], [10.14, 1.38, 6.79], [8.12, 2.41, 6.59], [0.76, 2.34, 1.68], [7.23, 8.12, 4.6], [8.12, 4.75, 6.76], [1.09, 9.61, 1.0], [9.39, 2.42, 4.58], [8.5, 6.25, 5.73], [11.17, 10.15, 3.33], [9.96, 3.61, 6.03], [6.64, 1.41, 7.82], [0.08, 0.27, 4.32], [8.83, 3.9, 10.4], [9.22, 3.68, 2.53], [10.31, 3.2, 0.86], [3.41, 5.24, 0.39], [7.59, 4.17, 4.89], [5.23, 8.46, 2.08], [4.58, 4.14, 3.36], [9.89, 0.48, 3.32], [4.91, 4.46, 1.15], [10.13, 1.26, 1.04]], "N": [[1.08, 4.31, 7.04], [0.4, 6.48, 8.89], [2.67, 0.96, 0.59], [1.75, 7.17, 0.04], [2.49, 2.08, 6.32], [3.87, 9.2, 4.14], [2.32, 5.48, 4.3], [0.8, 0.44, 5.01], [7.13, 4.15, 3.98], [3.38, 9.49, 0.11], [2.37, 9.82, 6.49], [0.29, 5.26, 2.25], [1.31, 8.04, 4.14], [1.91, 6.94, 6.7], [11.05, 5.83, 5.1], [2.28, 8.51, 9.04], [10.65, 8.11, 2.01], [1.07, 4.29, 10.97], [5.13, 3.06, 5.67], [2.78, 5.37, 9.14], [4.41, 10.92, 2.3], [4.3, 0.44, 5.13], [9.02, 6.15, 3.18], [2.7, 1.67, 3.37], [10.8, 8.65, 10.43], [5.63, 1.88, 3.18], [0.73, 3.27, 4.4], [9.89, 5.76, 0.46], [7.39, 5.01, 1.22], [9.93, 8.26, 4.74]], "Si": [[7.3, 10.85, 0.97], [10.02, 9.24, 6.19], [6.37, 2.39, 10.48], [9.49, 0.11, 0.36], [7.26, 9.52, 4.17], [5.19, 9.57, 3.07], [9.19, 9.01, 9.76], [7.16, 1.31, 2.58], [7.44, 8.6, 0.22], [2.35, 8.48, 1.02], [4.24, 0.93, 3.46], [1.72, 0.92, 10.36], [11.08, 8.71, 3.58], [8.95, 7.9, 7.82], [1.57, 2.76, 7.67], [11.07, 0.87, 7.85], [5.84, 9.73, 8.85], [3.74, 6.1, 3.53], [5.62, 3.34, 4.05], [4.18, 1.73, 6.26], [7.27, 0.08, 7.87], [8.84, 1.12, 4.17], [2.24, 5.55, 10.82], [3.82, 3.99, 9.23], [5.11, 4.55, 6.61], [2.63, 8.36, 7.36], [5.34, 6.34, 5.2], [8.07, 3.5, 7.58], [6.66, 7.75, 7.73], [1.34, 6.62, 5.12], [6.9, 6.12, 9.39], [1.4, 4.44, 3.28], [3.85, 8.79, 9.81], [10.03, 5.96, 8.46], [9.28, 0.08, 9.25], [5.81, 0.16, 10.52], [8.34, 5.37, 11.07], [0.75, 2.99, 9.83], [0.78, 10.57, 6.35], [0.91, 7.78, 9.85], [8.28, 10.81, 5.82], [10.78, 9.31, 0.76], [8.18, 4.7, 2.73], [5.53, 7.29, 10.82], [2.81, 8.18, 3.3], [11.03, 4.48, 0.81], [9.8, 3.7, 9.11], [1.75, 1.29, 1.99], [6.09, 4.03, 8.76], [3.98, 11.04, 0.64], [5.77, 5.66, 1.27], [3.84, 10.09, 5.59], [9.54, 6.6, 4.75], [1.61, 5.72, 7.9], [0.02, 4.22, 5.67], [10.25, 6.45, 2.0], [1.68, 1.88, 4.79]]}}, "density": {"method": "It's an input.", "g_per_cm3": 2.42}, "pressure": {"method": "The static pressure at that density, in r²SCAN+rVV10 by our DFT code.", "known_error": "It was within 1.5 GPa of VASP's in 19 films. It depends on the quench, and isn't a prediction of a deposited film's stress.", "gpa": 5.6}, "thermal_conductivity": {"method": "Calculated by the harmonic theory of Allen and Feldman, in r²SCAN+rVV10 without spin, by our plane-wave PAW DFT code. That relaxed the cell's atoms again at its volume, to 0.003 eV/Å, and found its force constants by perturbation theory, at 500 eV and the k-point (¼, ¼, ¼). They were interpolated to 4×4×4 wavevectors, with the long-ranged forces of the Born charges. A mode's diffusivity sums its couplings to the others by the heat flux, and we gave that sum's delta function a Gaussian's standard deviation of 1.5 meV, which is four spacings of the lower half of the modes. The modes have Bose–Einstein statistics, and the structure is frozen at every temperature. Anharmonicity, the long free paths of sound waves, any electrons' heat and a film's interfaces are left out.", "known_error": "It failed its check, and can read far too low. For 17 films of silicon nitride, silicon and carbon at room temperature, it gave a median 0.7 of the measured value, and 0.4 to 1.0 for eight in ten. It told them apart no better than one constant does. Hydrogenated silicon came out at a third of the measured value, and a bulk diamond-like carbon at under a tenth. Three carbon films read 0.8 to 1.5 at room temperature, and 0.4 to 0.9 at 100 K.", "cautions": ["Some of these results are doubtful; see the notes after them."], "at_300_k_w_per_m_k": 0.776, "along_x_y_and_z_at_300_k_w_per_m_k": [0.7, 0.765, 0.861], "by_temperature_w_per_m_k": {"100 K": 0.387, "150 K": 0.542, "200 K": 0.647, "250 K": 0.721, "300 K": 0.776, "400 K": 0.848, "500 K": 0.892, "600 K": 0.919}, "notes_on_the_results": {"cautions": ["In this cell, halving or doubling the Gaussian changes the value at 100 K by 12%."]}}, "dielectric_response": {"method": "Perturbation theory in r²SCAN+rVV10 by our DFT code, on a shifted 2×2×2 mesh, with the ions' part from the harmonic modes at Γ. One soft mode can dominate that part in a cell.", "known_error": "These weren't checked against measurements, and defect levels in a quenched cell's gap can inflate them. In 16 cells the electronic constant was a median 7% above that of a method in VASP, and the static one 11%.", "electronic_dielectric_constant": 8.35, "static_dielectric_constant": 12.0, "mean_born_charges_e": {"H": -0.54, "N": -2.85, "Si": 1.9}}, "run_times": ["r²SCAN+rVV10 relaxation, perturbation theory with a field and Allen–Feldman sums in our DFT code (129 atoms): 973 s on 16 vCPUs (AMD EPYC)."]}